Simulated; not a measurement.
{"formula": "Sr2Au3ZnGe4", "space_group": "P-4m2", "property": "phonon-limited electrical resistivity", "method": {"name": "Harmonic phonons and their coupling to the electrons by linear response in r²SCAN, without spin–orbit coupling, and then the Boltzmann equation, whose result our own script scales to the converged plasma energy", "program": "dft", "known_error": "In our tests it gave 0.35 to 1.6 times the measured resistivities of 37 compounds, and typically 0.85 times."}, "notes": ["The mesh of phonons stands for a supercell 12 Å wide. The electrons' smearing of 0.4 eV, with which the phonons were calculated, can hide a weak charge-density wave. For the sums over the Fermi surface, the phonons and their coupling were interpolated onto a much denser mesh.", "The resistivity that is given without an axis is the inverse of the conductivity's mean over directions, the mean free path is a mean too, and the plasma energy a root mean square.", "Spin–orbit coupling is left out, which may matter with Au.", "In our tests on 20 superconductors, λ in r²SCAN was typically 1.5 times the value inferred from experiment."], "caution": "Some of these results are doubtful; see the notes after them.", "structure": {"cell": {"a": 4.411, "c": 10.875}, "sites": [["Sr", "2g", 0, 0.5, 0.2473], ["Au", "1a", 0, 0, 0], ["Au", "2g", 0, 0.5, 0.6335], ["Zn", "1b", 0.5, 0.5, 0], ["Ge", "1c", 0.5, 0.5, 0.5], ["Ge", "1d", 0, 0, 0.5], ["Ge", "2g", 0, 0.5, 0.8677]], "relaxed_in": "r²SCAN", "starting_structure": "a calculated one from the Alexandria database"}, "values": {"resistivity_300K_microohm_cm": 31, "resistivity_by_axis_300K_microohm_cm": {"a": 25, "c": 57}, "resistivity_rise_300K_percent_per_K": 0.35, "resistivity_77K_microohm_cm": 6.4, "resistivity_of_8nm_wire_along_best_of_three_axes_300K_microohm_cm": 41, "current_weighted_mean_free_path_300K_nm": 6.4, "drude_lifetime_300K_fs": 7.1, "electronic_thermal_conductivity_by_wiedemann_franz_300K_W_per_m_K": 24, "plasma_energy_eV": 4.7, "plasma_energy_by_axis_eV": {"a": 5.2, "c": 3.4}, "root_mean_square_fermi_speed_1e6_m_per_s": 0.74, "states_of_both_spins_at_fermi_level_per_eV_per_atom": 0.33, "electron_phonon_coupling_lambda": 0.61, "transport_electron_phonon_coupling": 0.58, "phonon_energy_below_which_half_of_the_transport_coupling_lies_meV": 8.2, "phonon_energy_below_which_half_of_the_resistivity_at_77K_lies_meV": 6.8}, "ground_state": {"method": "r²SCAN", "program": "dft", "energy_above_hull_meV_per_atom": 13, "magnetic_order": "none"}, "notes_on_the_results": {"notes": ["In μΩ cm, the resistivity is 1207 times the transport coupling, λ_tr, over the square of the plasma energy in eV, times 0.98 for how fully 300 K excites the phonons, and times 1.00 for the rest: the current favours the states that scatter least, and the bands change within kT of the Fermi level. The rise with temperature and the value at 77 K are by Ziman's formula, which at 77 K lay 10 to 80% above the full Boltzmann equation in our tests.", "The wire is a square one along a, the best of three directions at right angles, whose walls scatter every electron diffusely. Wires in other directions may differ: in our two tests on cubic metals, they gave up to 7% more in NiAl, and about twice as much in ReO₃.", "The mean free path isn't scaled to the converged plasma energy, and its convergence with the mesh for the Fermi surface wasn't checked. With an eighth of the points on the mesh for the Fermi surface, the resistivity comes out within 1%, and the wire's differs by under 1%. The full mesh's density of states is within 3% of the converged one. The phonons' own mesh wasn't refined. At q = (0, 0, 0.5), q = (0.5, 0, 0.5) and q = (0.5, 0.5, 0.5) in the reciprocal axes of the cell that is given, where a distortion would double the primitive cell, the phonons are merely interpolated, so an instability there could be missed."]}, "run_times": {"this_property": ["r²SCAN single point, 2 runs (10 atoms): 10 s (75 k-points) and 35 s (384 k-points) on 4 vCPUs (Intel Xeon).", "r²SCAN relaxation (10 atoms, 196 k-points, 5 steps): 16 s on 16 vCPUs (Intel Xeon).", "r²SCAN DFPT electron–phonon coupling with its ground state, Boltzmann resistivity and Eliashberg equations (10 atoms, 216 k-points, 8-point q-mesh, 4,096-point fine k- and q-mesh): 39 min on 60 vCPUs (Intel Xeon).", "Together these used 40 vCPU-hours."]}}